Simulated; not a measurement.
{"formula": "CuRh2O4", "space_group": "I4_1/amd", "property": "band gap", "method": {"name": "HSE06, without phonons or spin–orbit coupling", "program": "dft", "known_error": "In our tests on nine magnetic oxides of copper, HSE06's gap was always wider than the measured one, by 1.4 eV on average."}, "notes": ["The least direct gap is taken within one spin.", "HSE06's band edges were sought on its k-mesh, at points where the ground state's bands lie at or near their edges, and where its own levels pointed to a narrower gap. So a place that symmetry doesn't fix is usually taken from those bands, and is only rough.", "Coordinates of k are in the reciprocal axes of the conventional cell.", "The remaining notes are on the crystal's structure and ground state.", "A real form can lie above another if it is made at high pressure or temperature. DFT can also misrank two forms, as r²SCAN puts rutile above anatase, and hcp Co above bcc.", "r²SCAN binds monovalent Cu in oxides too weakly against divalent Cu and the metal, by about 0.1 eV for each Cu atom in our test against measurement. So it makes Cu₂O unstable against CuO and Cu, though the real one is stable.", "Without a U, r²SCAN can turn an insulating oxide or halide with moments into a metal.", "r²SCAN can give a metal moments that are too large, or that the real one lacks, and can choose the wrong order."], "caution": "Some of these results are doubtful; see the notes after them.", "structure": {"origin_choice": 2, "cell": {"a": 6.155, "c": 8.045}, "sites": [["Cu", "4a", 0, 0.75, 0.125], ["Rh", "8d", 0, 0, 0.5], ["O", "16h", 0, 0.0326, 0.2473]], "relaxed_in": "r²SCAN", "starting_structure": "a measured one from the Crystallography Open Database"}, "values": {"band_gap_eV": 1.18, "gap_type": "indirect", "valence_top_at": "near k = (0, 0, 0.98)", "conduction_bottom_at": "Γ", "least_direct_gap_eV": 1.29, "least_direct_gap_at": "Γ", "sizes_of_the_largest_moments_within_atomic_spheres_μB": {"Cu": 0.72}}, "measured": ["Measured: ordered moment 0.56 μB (tetragonally distorted spinel, powder, for Cu, 4 K, neutron scattering).", "Measured: ordered moment 0.56 μB (for Cu, reduced by quantum fluctuations, at 4 K, by neutron diffraction, on a powder)."], "ground_state": {"method": "r²SCAN", "program": "dft", "energy_above_hull_meV_per_atom": 19, "band_gap_eV": 0.0, "magnetic_order": "ferromagnetic"}, "notes_on_the_results": {"notes": ["Both edges belong to the minority spin.", "HSE06 can hold up moments and open a false gap in a compound of a 4d or 5d metal that is really a metal, as many ruthenates and molybdates are.", "The structure was relaxed as a metal's, since r²SCAN leaves it no gap.", "The remaining notes are on the crystal's structure and ground state.", "The crystal lies 19 meV per atom above another structure of this formula, one built by analogy with a form of NaRh₂O₄, in space group Pnma."]}, "run_times": {"this_property": ["HSE06 single point with band energies, 2 runs (14 atoms, 5×5×5 k-mesh, spin-polarised): 3.2 min (bands at 3 k-points) and 6.7 min (bands at 10 k-points) on 16 vCPUs (AMD EPYC)."]}}